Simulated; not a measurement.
{"formula": "CrO(PO4)", "space_group": "P-1", "property": "orbital make-up of the electronic states", "method": {"name": "r²SCAN+U+rVV10 (U = 1 eV on Cr), with Löwdin's projections of the states", "program": "our DFT code", "known_error": "In our tests on eleven compounds of Cr to Ni, VASP's U, which acts on other orbitals than our DFT code's, gave the d states 1 to 9 points more of the valence edge, in one made the lowest empty state another band's, and moved the d states' centre up by up to 0.4 eV and the anion's p down by up to 0.6 in the five where those were compared, while another choice of orbitals often changes a share by 10 to 60% of itself."}, "notes": ["Our DFT code projects the states on free atoms' orbitals, made orthogonal by Löwdin's method, and our own script averages over energy, so counts and shares are approximate.", "A shell's centre is the mean energy of the middle 80% of its filled states, over all its element's atoms, and its marks are the means around their 10% and 90% points. Its count includes its share of the bonds, so a formally empty shell has one too.", "What a shell has below the lowest energy that is counted, as in the 2s bands of N, O and F, is left out, so its count can be short.", "Energies are from the valence-band top, and states are counted down to −12 eV. A shell may have gaps between its marks, so its centre is a mean and needn't be a level. Weight in a distant band can pull a mark far out, and the centre too.", "The U lowers the filled states of the shell that it acts on and raises the empty ones, so these figures depend on its size.", "The shares of the highest filled and the lowest empty state are means over any states that are degenerate with them. Those within 0.3 eV can differ, since a flatter band nearby can outweigh that state.", "The rest of the states lies in shells that aren't named, such as most elements' outer s, or in no orbital, as between the atoms. Most metals' empty p shells aren't projected on, so their neighbours' counts and shares take in part of that weight.", "The remaining notes are on the crystal's structure and ground state.", "r²SCAN+U+rVV10 can choose the wrong magnetic order, or give one to a crystal that really has none."], "caution": "The crystal's structure or ground state is in some doubt; see the notes after the results.", "values": {"filled_shells": {"Cr 3d": {"electrons_per_atom": 3.9, "centre_eV": -4.03, "lower_mark_eV": -6.8, "upper_mark_eV": -0.9}, "P 3p": {"electrons_per_atom": 1.0, "centre_eV": -5.75, "lower_mark_eV": -7.1, "upper_mark_eV": -2.4}, "O 2p": {"electrons_per_atom": 4.8, "centre_eV": -3.41, "lower_mark_eV": -7.0, "upper_mark_eV": -1.0}}, "shares_within_0.3_eV_of_the_valence_band_top_percent": {"O 2p": 58, "Cr 3d": 38, "P 3p": 1, "the rest": 3}, "shares_within_0.3_eV_of_the_conduction_band_bottom_percent": {"Cr 3d": 55, "O 2p": 39, "P 3p": 2, "the rest": 4}, "shares_of_the_highest_filled_state_percent": {"O 2p": 64, "Cr 3d": 32, "P 3p": 1, "the rest": 3}, "shares_of_the_lowest_empty_state_percent": {"Cr 3d": 65, "O 2p": 29, "P 3p": 2, "the rest": 4}, "other_spins_edge_below_the_valence_band_top_eV": 0.54, "other_spins_edge_above_the_conduction_band_bottom_eV": 1.58, "top_and_bottom_have_opposite_spins": false}, "structure": {"cell": {"a": 5.147, "b": 8.042, "c": 8.753, "alpha": 106.23, "beta": 98.92, "gamma": 90.89}, "sites": [["Cr", "2i", 0.183, 0.2833, 0.4454], ["Cr", "2i", 0.2799, 0.7774, 0.0733], ["P", "2i", 0.1951, -0.0043, 0.8056], ["P", "2i", 0.2719, 0.4226, 0.1533], ["O", "2i", 0.0155, 0.6288, 0.9155], ["O", "2i", 0.0274, 0.8846, 0.2032], ["O", "2i", 0.1202, 0.821, 0.6629], ["O", "2i", 0.1411, 0.4161, 0.6071], ["O", "2i", 0.2325, 0.9469, 0.9636], ["O", "2i", 0.3322, 0.382, 0.3206], ["O", "2i", 0.32, 0.6205, 0.1944], ["O", "2i", 0.37, 0.1476, 0.4864], ["O", "2i", 0.452, 0.0666, 0.7774], ["O", "2i", 0.4589, 0.3264, 0.0487]], "relaxed_in": "r²SCAN+U+rVV10 (U = 1 eV on Cr)", "starting_structure": "a calculated one from the Alexandria database"}, "ground_state": {"method": "r²SCAN+U+rVV10", "program": "our DFT code", "energy_above_hull_meV_per_atom": 86, "magnetic_order": "ferromagnetic", "kind_of_order_is_decided_in_this_method": false}, "notes_on_the_results": {"notes": ["The remaining notes are on the crystal's structure and ground state.", "The crystal's relaxation moved far from the starting structure.", "Another structure of this formula, one from the Materials Project in space group P4/n, lies 49 meV per atom below the crystal.", "The magnetic order is undecided, since the lowest states are too close to rank with confidence.", "The electrons with a U may settle in several states, and this is the lowest that a search found in this cell.", "In our tests on oxides of tetravalent or pentavalent Cr, so narrow a gap in r²SCAN with a U was typically a quarter of HSE06's. So it may be several times too narrow, though the only one that we could set against measurement was too wide."]}, "run_times": {"this_property": ["Our DFT code, r²SCAN+U+rVV10 single point with density of states (28 atoms, 96 k-points, 616-point k-mesh for the density of states, spin-polarised): 2.2 min on 16 vCPUs (AMD EPYC)."]}}